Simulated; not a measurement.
{"formula": "Cs2SrCd2S4", "space_group": "C2/m", "property": "Bader charges", "method": {"name": "r²SCAN+rVV10, with Bader's analysis of the density", "program": "our DFT code", "known_error": "In our tests on over 100 crystals, our DFT code's and VASP's mean charges of an element differed by 0.01 e in the median, and by about 0.3 e at most, in perchlorates, where our DFT code's match a calculation with all the electrons."}, "notes": ["Sites are numbered by element in the order of the structure's list, and are given only where an element's atoms differ by 0.05 e or more.", "A Bader charge is not an oxidation state: in a salt it's usually smaller, and in an alloy it also counts how the atoms share the space.", "Our own script averages the atoms' charges, and gives any maximum of the density on a bond between two like atoms of a non-metal or metalloid to those atoms.", "The remaining notes are on the crystal's structure and ground state.", "The gap in r²SCAN+rVV10 is typically 20 to 30% too narrow, by our tests."], "structure": {"cell": {"a": 16.247, "b": 4.286, "c": 8.155, "beta": 108.84}, "sites": [["Cs", "4i", 0.1272, 0, 0.5424], ["Sr", "2a", 0, 0, 0], ["Cd", "4i", 0.3302, 0, 0.0255], ["S", "4i", 0.2043, 0, 0.1656], ["S", "4i", 0.4788, 0, 0.2352]], "relaxed_in": "r²SCAN+rVV10", "starting_structure": "a calculated one from the Alexandria database"}, "values": {"mean_charges_e": {"Cs": 0.8, "Sr": 1.52, "Cd": 0.82, "S": -1.19}, "charges_of_unlike_sites_e": {"S1": -1.11, "S2": -1.26}, "mean_basin_volumes_Å3": {"Cs": 37.7, "Sr": 18.6, "Cd": 19.6, "S": 33.5}}, "ground_state": {"method": "r²SCAN+rVV10", "program": "our DFT code", "energy_above_hull_meV_per_atom": 5, "magnetic_order": "none"}, "run_times": {"this_property": ["Our DFT code, r²SCAN+rVV10 single point with Bader charges (9 atoms, 160 k-points): 6 s on 16 vCPUs (AMD EPYC)."]}}